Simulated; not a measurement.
{"formula": "Tl2S", "space_group": "P-3m1", "property": "relaxed structure and ground state", "method": {"name": "revPBE", "program": "dft", "in_general": "The crystal is relaxed with density functional theory in a plane-wave PAW code, using revPBE, a GGA functional, with spin. DFT starts from a learned potential's guess (PET-MAD or PET-OMat) where that lies near the starting structure, and from the starting structure too where the guess goes far. A few collinear magnetic orders are tried wherever a moment survives, and the relaxation keeps the starting symmetry unless such an order lowers it. All this is at 0 K, for perfectly ordered crystals, without zero-point energy, spin–orbit coupling, a Hubbard U or long-range dispersion forces.", "caveats": ["Spin–orbit coupling, which is left out, may narrow this gap. In our tests on 202 insulators with thallium, pooled over methods from PBE and r²SCAN to hybrids and G₀W₀, it took 0.15 eV off the gap in the median, and up to 1.0."]}, "caution": "Some of these results are doubtful; see the notes after them.", "structure": {"cell": {"a": 4.32, "c": 9.827}, "sites": [["Tl", "2d", "1/3", "2/3", 0.1704], ["S", "1a", 0, 0, 0]], "relaxed_in": "revPBE", "starting_structure": "a measured one from the Crystallography Open Database", "before_relaxation": {"space_group": "R3", "cell": {"a": 12.15, "c": 18.19}, "sites": [["Tl", "9b", 0.0773, 0.8743, 0], ["Tl", "9b", 0.0935, 0.562, 0.9812], ["Tl", "9b", 0.0948, 0.5679, 0.3122], ["Tl", "9b", 0.1986, 0.426, 0.8494], ["Tl", "9b", 0.2045, 0.0791, 0.8298], ["Tl", "9b", 0.2066, 0.0821, 0.496], ["S", "3a", 0, 0, 0.1146], ["S", "3a", 0, 0, 0.3859], ["S", "3a", 0, 0, 0.7187], ["S", "9b", 0.0025, 0.663, 0.105], ["S", "9b", 0.0099, 0.3425, 0.7248]]}}, "values": {"volume_Å3_per_atom": 52.95, "density_g_per_cm3": 4.61, "formation_energy_eV_per_atom": -0.376, "band_gap_eV": 1.42, "least_direct_gap_eV": 1.42, "magnetic_order": "none"}, "measured": ["The calculation began from the structure of COD 9012277 (Giester et al., Journal of Solid State Chemistry, 2002, doi:10.1006/jssc.2002.9711)."], "notes_on_the_results": {"notes": ["Relaxed Tl₂S: space group P-3m1, 3 atoms in the primitive cell, 52.95 Å³ per atom, 4.61 g/cm³", "The crystal began in space group R3 with 27 atoms in the primitive cell, and ended within 0.03 Å of this higher symmetry.", "Neighbours: Tl has 3 S at 3.00 Å [TlS₃ trigonal pyramid]. S has 6 Tl at 3.00 Å [STl₆ octahedron].", "The strongest bonds, judged by their lengths, form layers, and the shortest contact between those is Tl–Tl at 6.94 Å.", "DFT ends in this structure both from the starting structure and from a learned potential's guess.", "Formation energy: −0.376 eV per atom, from hcp Tl (space group P6_3/mmc) and orthorhombic S₈ (space group Fddd).", "Magnetism: no moments survive from a start with parallel spins.", "Band gap (revPBE): 1.42 eV, direct, at Γ. Spin–orbit coupling, which is left out, may narrow this gap. In our tests on 202 insulators with thallium, pooled over methods from PBE and r²SCAN to hybrids and G₀W₀, it took 0.15 eV off the gap in the median, and up to 1.0."], "on_the_method": {"caveats": ["Its layers, chains or molecules are all but unbound in this functional, so its volume probably depends on where the relaxation stopped."]}}, "run_times": {"this_calculation": ["The learned potential PET-MAD, first guess at the structure, which DFT may not use (27 atoms): 13 s on 4 vCPUs (AMD EPYC).", "revPBE single point, 2 runs (27 atoms, 3×3×3 k-mesh, spin-polarised): 9 to 16 s each on 16 vCPUs (AMD EPYC).", "revPBE single point (3 atoms, 81 k-points, spin-polarised): 4 s on 4 vCPUs (AMD EPYC).", "revPBE relaxation, 6 runs (27 atoms): from 6 s (9 k-points, 2 steps) to 84 s (3×3×3 k-mesh, 11 steps) on 16 vCPUs (AMD EPYC), summing to 3.0 min.", "revPBE relaxation, 2 runs (3 atoms): 5 s (81 k-points, 4 steps) and 5 s (243 k-points, 3 steps) on 4 vCPUs (AMD EPYC).", "revPBE single point with band energies, 3 runs (3 atoms, 81 k-points): from 3 s (bands at 12 k-points) to 4 s (bands at 29 k-points) on 4 vCPUs (AMD EPYC), summing to 11 s.", "Together these used 57 vCPU-minutes."]}}